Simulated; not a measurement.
{"formula": "CsScSe2", "space_group": "R-3m", "property": "relaxed structure and formation energy", "method": {"name": "r²SCAN+rVV10", "program": "dft", "known_error": "On compounds with a large volume per atom in our tests, it missed measured formation enthalpies by 0.06 eV per atom and volumes by 1.7% on average. Its competing phases and elements may have used any of our builds. Put on one zero, their energies agreed within 0.13 meV per atom in nine of ten, but about one magnetic run in fifty ended in another state."}, "notes": ["A learned potential took the relaxation's first steps, and DFT finished it. No distortion of lower symmetry was looked for, except any that an order of spins or orbitals brings, so the crystal may be unstable against one.", "The hull is built from a list of measured and predicted phases of these elements, in the same method. Most of those were relaxed by a learned potential and then loosely by DFT, which in a few left the potential's cell as it was.", "In our tests the cohesive energies of 22 transition metals missed by 0.4 eV per atom on average, and a compound carries its elements' errors in proportion.", "The formation energy is relative to bcc Cs, hcp Sc (ferromagnetic in r²SCAN+rVV10, unlike the real metal; the moments lower that metal by about 40 meV per Sc atom) and trigonal Se.", "The gap in r²SCAN+rVV10 is typically 20 to 30% too narrow, by our tests."], "values": {"formation_energy_eV_per_atom": -1.864, "energy_above_hull_meV_per_atom": 0, "cohesive_energy_eV_per_atom": 4.46, "band_gap_eV": 1.61, "gap_is_direct": false, "least_direct_gap_eV": 2.37, "density_g_per_cm3": 4.85, "volume_Å3_per_atom": 28.72, "magnetic_order": "none", "dimensions_of_bonding": 3, "is_polar": false, "nearest_neighbours_Å": {"Sc–Se": 2.74, "Cs–Se": 3.52}, "neighbours": {"Cs": "6 Se at 3.52 Å", "Sc": "6 Se at 2.74 Å [ScSe₆ octahedron, angles 86 to 94°]", "Se": "3 Sc at 2.74 Å and 3 Cs at 3.52 Å"}, "lowest_mixture_of_other_formulas": [{"formula": "Cs3Sc7Se12", "space_group": "Pnnm", "share_of_atoms": 0.611, "formation_energy_eV_per_atom": -1.95, "structure_is_by_analogy": true}, {"formula": "Cs3ScSe3", "space_group": "C2/m", "share_of_atoms": 0.389, "formation_energy_eV_per_atom": -1.656, "structure_is_from": "OQMD"}], "energy_above_that_mixture_meV_per_atom": -28}, "structure": {"cell": {"a": 4.014, "c": 24.692}, "sites": [["Cs", "3a", 0, 0, 0], ["Sc", "3b", 0, 0, 0.5], ["Se", "6c", 0, 0, 0.226]], "relaxed_in": "r²SCAN+rVV10", "before_relaxation": {"source": "a calculated one, made by putting other elements into a structure from the Materials Project or the Crystallography Open Database and relaxing it with the learned potential PET-OMat", "space_group": "R-3m", "cell": {"a": 4.072, "c": 24.87}, "sites": [["Cs", "3a", 0, 0, 0], ["Sc", "3b", 0, 0, 0.5], ["Se", "6c", 0, 0, 0.2256]]}}, "notes_on_the_results": {"notes": ["Through its 6 Se, Sc shares edges with 6 Sc. That count leaves out Cs.", "Another structure of this formula, one from Alexandria in space group P6_3/mmc, lies 3 meV per atom below the crystal, which counts as a tie, and has nearly the same volume.", "No moments survive from a start with parallel spins.", "The band gap is indirect, from Γ to the zone-boundary point k = (0, 0.5, 1). The least direct gap lies at Γ. Here k is in the reciprocal axes of the conventional cell."]}, "run_times": {"relaxation_and_ground_state": ["r²SCAN+rVV10 single point, 2 runs (4 atoms): 5 s (100 k-points, spin-polarised) and 5 s (392 k-points) on 4 vCPUs (AMD EPYC 9R45).", "r²SCAN+rVV10 relaxation (4 atoms, 100 k-points, 5 steps): 5 s on 4 vCPUs (AMD EPYC 9R45).", "r²SCAN+rVV10 single point with band energies, 2 runs (4 atoms, 100 k-points): 3 s (bands at 8 k-points) and 4 s (bands at 50 k-points) on 4 vCPUs (AMD EPYC).", "Together these used 88 vCPU-seconds."]}}